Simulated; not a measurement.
{"formula": "Cs2AgBiBr6", "space_group": "Fm-3m", "property": "the electronic and static permittivities, Born charges and optical vibrations at Γ", "method": {"name": "the dielectric response, starting from the crystal as relaxed in revPBE+D3", "program": "our DFT code", "run_in": "revPBE+D3", "as_run": ["Our DFT code calculated the response to a field and the vibrations at Γ by perturbation theory in revPBE+D3, for the relaxed crystal. The k-mesh may be coarse for the vibrations. It wasn't refined further, since a small error in their forces would change the static permittivity by under 4%."], "by_quantity": ["birefringence: revPBE+D3, of the electrons alone, at long wavelengths; in size", "refractive index: revPBE+D3, of the electrons alone, at long wavelengths"], "in_general": "Perturbation theory gives the electronic permittivity and, except in most magnets, the Born charges. Where it can't take the ground state's functional, another stands in. Harmonic vibrations give the ions' part. Against measurements, r²SCAN's electronic permittivity was typically 5% off (HSE06's 2%), at worst 31% high or 66% low, and the top frequency 3%. Across 120 crystals, r²SCAN's static permittivity was typically 4% off below 20, and 21% above. Our DFT code gives the electrons' response and force constants. A repeat uses VASP. Our own scripts take slopes where runs give only forces or Berry phases, impose symmetry and sum rules, find the modes, and apply Gonze and Lee's formulas."}, "notes": ["Our DFT code calculated the response to a field and the vibrations at Γ by perturbation theory in revPBE+D3, for the relaxed crystal. The k-mesh may be coarse for the vibrations. It wasn't refined further, since a small error in their forces would change the static permittivity by under 4%."], "caution": "Some of these results are doubtful; see the notes after them.", "values": {"electronic_permittivity": 4.9, "static_permittivity": 13.1, "refractive_index": 2.213, "birefringence": 0, "lowest_optical_vibration_at_Γ_in_cm⁻¹": -16, "highest_vibration_at_Γ_without_the_longitudinal_shift_in_cm⁻¹": 171, "highest_vibration_at_Γ_with_the_longitudinal_shift_in_cm⁻¹": 173}, "structure": {"cell": {"a": 11.363}, "sites": [["Cs", "8c", 0.25, 0.25, 0.25], ["Ag", "4a", 0, 0, 0], ["Bi", "4b", 0.5, 0.5, 0.5], ["Br", "24e", 0.248, 0, 0]], "relaxed_in": "revPBE+D3", "starting_structure": "a calculated one from the Materials Project"}, "notes_on_the_results": {"notes": ["Electronic permittivity ε∞, with the ions held: 4.90. Well below the gap and above the vibrations, the mean gives a refractive index of 2.213.", "Born charges in e, as means over directions: Cs +1.35, Ag +1.87, Bi +4.76, Br −1.56 (principal values −3.14, −0.76 and −0.76).", "Static permittivity, with the ions free and the cell held: 13.1. Of the 8.23 that the ions add to the mean, 4.61 comes from the vibration at 50 cm⁻¹ (kinetic energy 65% Br and 22% Ag), 2.37 from that at 139 cm⁻¹ (70% Br and 30% Bi) and 1.23 from that at 37 cm⁻¹ (68% Cs, 13% Bi and 11% Ag). No mean frequency of the polar vibrations is given, since the lowest vibration came out imaginary.", "Optical vibrations at Γ, without the longitudinal shift, in cm⁻¹: 16i (×3), 36 (×3), 37* (×3), 43 (×3), 50* (×3), 68 (×3), 94* (×3), 130 (×2), 139* (×3), 171. Those marked * are infrared-active. The lowest one's kinetic energy is 100% Br, and the highest one's 100% Br. With the field that a long polar wave brings, the highest frequency in any direction is 173 cm⁻¹, and that vibration's kinetic energy is 67% Br and 29% Bi.", "The lowest frequency is too near zero to tell whether the crystal would distort, since for such a vibration a real one under 20 cm⁻¹ can't be told from an imaginary one."], "on_the_method": {"caveats": ["No mean frequency of the polar vibrations is given, since the lowest vibration came out imaginary.", "The lowest frequency is too near zero to tell whether the crystal would distort, since for such a vibration a real one under 20 cm⁻¹ can't be told from an imaginary one."]}}, "run_times": {"this_calculation": ["Our DFT code, revPBE+D3 DFPT Γ-point phonons, permittivity and Born charges with their ground state (10 atoms, 4×4×4 k-mesh, 4×4×4 k-mesh for the field's response in a reduced basis): 2.1 min on 16 vCPUs (AMD EPYC)."]}}